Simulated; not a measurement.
{"formula": "Pd2Al", "space_group": "Pnma", "property": "relaxed structure and ground state", "method": {"name": "rev-vdW-DF2", "program": "VASP 6.6.1", "in_general": "The crystal is relaxed with density functional theory in VASP, a plane-wave PAW code, using rev-vdW-DF2, a nonlocal van der Waals functional, with spin. DFT starts from a learned potential's guess (PET-MAD or PET-OMat) where that lies near the starting structure, and from the starting structure too where the guess goes far. A few collinear magnetic orders are tried wherever a moment survives, and the relaxation keeps the starting symmetry unless such an order lowers it. All this is at 0 K, for perfectly ordered crystals, without zero-point energy, spin–orbit coupling or a Hubbard U. VASP gives the energies, forces and stresses, and our own optimiser moves the atoms and the cell, with the stress corrected for the finite cutoff."}, "structure": {"cell": {"a": 5.446, "b": 4.074, "c": 7.824}, "sites": [["Pd", "4c", 0.0419, 0.25, 0.2112], ["Pd", "4c", 0.1652, 0.25, 0.5667], ["Al", "4c", 0.1967, 0.25, 0.8945]], "relaxed_in": "rev-vdW-DF2", "starting_structure": "a calculated one from the Materials Project", "before_relaxation": {"space_group": "Pnma", "cell": {"a": 5.42, "b": 4.072, "c": 7.813}, "sites": [["Pd", "4c", 0.0426, 0.25, 0.2118], ["Pd", "4c", 0.1658, 0.25, 0.5661], ["Al", "4c", 0.1946, 0.25, 0.8949]]}}, "values": {"volume_Å3_per_atom": 14.47, "density_g_per_cm3": 9.18, "formation_energy_eV_per_atom": -0.831, "band_gap_eV": 0.0, "magnetic_order": "none"}, "notes_on_the_results": {"notes": ["Relaxed Pd₂Al: space group Pnma, 12 atoms in the primitive cell, 14.47 Å³ per atom, 9.18 g/cm³", "Neighbours: Pd1 has 5 Al (2 at 2.55, 1 at 2.62 and 2 at 2.87 Å) and 8 Pd at 2.79 to 2.99 Å. Pd2 has 5 Al (2 at 2.56, 2 at 2.57 and 1 at 2.91 Å) and 8 Pd at 2.82 to 2.99 Å. Al has 10 Pd at 2.55 to 2.91 Å. The shortest Al–Al distance is 3.39 Å.", "Formation energy: −0.831 eV per atom, from fcc Pd (space group Fm-3m, ferromagnetic in rev-vdW-DF2, unlike the real metal) and fcc Al (space group Fm-3m).", "Magnetism: no moments. No lower state came from starting with parallel spins.", "Band gap (rev-vdW-DF2): none, so it is a metal. The density of states at the Fermi level, averaged over about 0.1 eV, is 0.41 per eV per atom."]}, "run_times": {"this_calculation": ["VASP, rev-vdW-DF2 single point, 4 runs (12 atoms): from 60 s (140 k-points, light settings) to 3.0 min (280 k-points) on 16 vCPUs, summing to 8.6 min.", "The learned potential PET-OMat, finite-difference Hessian to precondition DFT's relaxation (12 atoms): 10 s on 4 vCPUs (AMD EPYC).", "VASP, rev-vdW-DF2 relaxation (12 atoms, 120 k-points, 4 steps): 6.0 min on 16 vCPUs (AMD EPYC).", "VASP, rev-vdW-DF2 single point with band energies (12 atoms, 280 k-points, bands at 150 k-points): 4.4 min on 16 vCPUs (AMD EPYC).", "Together these used 5.1 vCPU-hours."]}}